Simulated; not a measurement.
{"formula": "FrAm2Ta3O10", "space_group": "P4/mmm", "property": "band gap", "method": {"name": "HSE06, without phonons or spin–orbit coupling", "program": "dft", "known_error": "In our tests HSE06 gave no result for about one crystal in 500."}, "notes": ["The remaining notes are on the crystal's structure and ground state.", "Nearly all the compounds of Am and Fr from which the hull is built are copies of like elements' compounds, so a missing competing phase is likelier than usual.", "A partly filled 5f shell has several states in r²SCAN, and a calculation can end in one that is up to 0.1 eV per atom above the lowest, with another gap and another ranking of the magnetic orders. In our tests against measurement, r²SCAN bound trivalent americium too weakly, by about 0.8 eV for each Am atom, and tetravalent by 0.4. So it can make americium divalent where it really isn't.", "The ground state's moments on americium are the spins alone, without the orbital moments that spin–orbit coupling brings. In trivalent americium, the usual kind, the orbital moment cancels the spin, so americium may really have no moment.", "r²SCAN puts the filled 5f levels of americium too high and the empty ones too low, which can close a gap.", "Without a U, r²SCAN can turn an insulating oxide or halide with moments into a metal.", "r²SCAN can give a metal moments that are too large, or that the real one lacks, and can choose the wrong order."], "structure": {"cell": {"a": 3.953, "c": 15.511}, "sites": [["Fr", "1a", 0, 0, 0], ["Am", "2g", 0, 0, 0.3572], ["Ta", "1d", 0.5, 0.5, 0.5], ["Ta", "2h", 0.5, 0.5, 0.223], ["O", "2e", 0, 0.5, 0.5], ["O", "2h", 0.5, 0.5, 0.1087], ["O", "2h", 0.5, 0.5, 0.3728], ["O", "4i", 0, 0.5, 0.249]], "relaxed_in": "r²SCAN", "starting_structure": "a guess, made by putting other elements into another crystal's structure, with its cell estimated from like compounds, by learned potentials and a fit to DFT's volumes"}, "values": {"band_gap_eV": null}, "ground_state": {"method": "r²SCAN", "program": "dft", "energy_above_hull_meV_per_atom": 0, "band_gap_eV": 0.0, "band_gap_with_spin_orbit_eV": 0.0, "magnetic_order": "antiferromagnetic"}, "notes_on_the_results": {"notes": ["HSE06 gave no result. It could not be settled whether the bands cross in HSE06.", "The remaining notes are on the crystal's structure and ground state.", "Spin–orbit coupling takes the ground state's density of states at the Fermi level from 0.23 to 0.18 per eV per atom."]}, "run_times": {"this_property": ["HSE06 single point with band energies, 4 runs (32 atoms, 18 k-points, spin-polarised): from 8.4 min (bands at 2 k-points) to 28 min (bands at 9 k-points) on 32 vCPUs (Intel Xeon), summing to 68 min.", "PBEsol+U single point (32 atoms, 9 k-points, spin-polarised): 34 s on 4 vCPUs (Intel Xeon).", "HSE06 single point (32 atoms, 18 k-points, spin-polarised): 3.5 min on 32 vCPUs (Intel Xeon).", "Together these used 38 vCPU-hours."]}}